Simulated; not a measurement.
{"formula": "MgAg2Ga", "space_group": "Fm-3m", "property": "orbital make-up of the electronic states", "method": {"name": "r²SCAN, with Löwdin's projections of the states", "program": "our DFT code", "known_error": "In our tests on 61 crystals, our DFT code and VASP agreed within 0.05 eV on a centre and 1 point on a share nine times in ten, but another choice of orbitals often changes a share by 10 to 60% of itself, and typically moves a centre by 0.1 eV, or by 0.3 for an early metal's d and 0.7 for a metal's p."}, "notes": ["Our DFT code projects the states on free atoms' orbitals, made orthogonal by Löwdin's method, and our own script averages over energy, so counts and shares are approximate.", "A shell's centre is the mean energy of the middle 80% of its filled states, over all its element's atoms, and its marks are the means around their 10% and 90% points. Its count includes its share of the bonds, so a formally empty shell has one too.", "Energies are from the Fermi level, and states are counted down to −12 eV, or −17 for Ga 4s and Ga 4p. A shell may have gaps between its marks, so its centre is a mean and needn't be a level. Weight in a distant band can pull a mark far out, and the centre too.", "Densities of states are of both spins, and are converged to about 5%, except beside narrow peaks and in dips. Those at the Fermi level are averaged over about 0.1 eV, so beside a steep edge they take in its tail.", "The rest of the states lies in shells that aren't named, such as most elements' outer s, or in no orbital, as between the atoms. Most metals' empty p shells aren't projected on, so their neighbours' counts and shares take in part of that weight."], "values": {"filled_shells": {"Ag 4d": {"electrons_per_atom": 9.8, "centre_eV": -5.66, "lower_mark_eV": -6.5, "upper_mark_eV": -4.7}, "Ga 4s": {"electrons_per_atom": 1.5, "centre_eV": -6.73, "lower_mark_eV": -9.0, "upper_mark_eV": -1.6}, "Ga 4p": {"electrons_per_atom": 3.2, "centre_eV": -3.2, "lower_mark_eV": -6.6, "upper_mark_eV": -0.6}}, "states_at_the_fermi_level_per_eV_per_atom": 0.2, "mean_states_per_eV_per_atom_in_ranges_from_the_fermi_level": {"−1.5 to 0 eV": 0.26, "−0.3 to 0 eV": 0.22, "0 to 0.3 eV": 0.2, "0 to 1.5 eV": 0.22}, "shares_at_the_fermi_level_percent": {"Ga 4p": 53, "Ag 4d": 9, "Ga 4s": 9, "the rest": 28}, "states_at_the_fermi_level_per_eV_per_atom_of_its_element": {"Ag 4d": 0.037, "Ga 4s": 0.074, "Ga 4p": 0.44}}, "structure": {"cell": {"a": 6.477}, "sites": [["Mg", "4a", 0, 0, 0], ["Ag", "8c", 0.25, 0.25, 0.25], ["Ga", "4b", 0.5, 0.5, 0.5]], "relaxed_in": "r²SCAN", "starting_structure": "a calculated one from the Open Quantum Materials Database"}, "ground_state": {"method": "r²SCAN", "program": "our DFT code", "energy_above_hull_meV_per_atom": 8, "magnetic_order": "none"}, "notes_on_the_results": {"notes": ["Within 1.5 eV of the Fermi level the density of states, per eV and atom and averaged over about 0.1 eV, is highest (0.32) at the upper end of that range. Within 1.5 eV of the Fermi level it is lowest (0.17) at +0.70 eV."]}, "run_times": {"this_property": ["Our DFT code, r²SCAN single point with density of states (4 atoms, 10×10×10 k-mesh, 18×18×18 k-mesh for the density of states): 14 s on 4 vCPUs (AMD EPYC)."]}}